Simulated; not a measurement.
{"formula": "SrCu9Sn4", "space_group": "I4/mcm", "property": "surface energy and work function", "of": {"face": "(1 1 0)", "termination": "half a plane of Sr, with Sn at 0.79 Å beneath it as cut"}, "method": {"name": "r²SCAN on a slab", "program": "dft", "known_error": "In our r²SCAN tests, work functions were 0.2 eV too low on average and up to 0.7 (37 faces of 16 crystals), and five elements' mean surface energies within 21% of measurement; compounds' are untested."}, "notes": ["The surface stress is rough: in our test on one face of a metal, it went from 0.8 to 1.9 N/m with the mesh and the thickness.", "The cut leaves half of one plane on each side, and a face that ends in a whole plane can have very different values.", "The cut breaks 21.2 Sr–Cu (3.59 to 3.63 Å), 15.9 Cu–Sn (2.60 to 2.73 Å), 10.6 Sr–Sn (3.51 Å) and 5.3 Cu–Cu (2.57 Å) bonds per nm², for the two new faces together.", "The slab is bare and stoichiometric. A learned potential (PET-OMat) chose its cut and starting positions, from which r²SCAN relaxed it. A reconstruction may have been missed, and no other thickness was tried.", "The values leave out spin–orbit coupling."], "structure": {"cell": {"a": 8.621, "c": 12.398}, "sites": [["Sr", "4a", 0, 0, 0.25], ["Cu", "4d", 0, 0.5, 0], ["Cu", "16k", 0.055, 0.2032, 0], ["Cu", "16l", 0.1077, 0.6077, 0.326], ["Sn", "16l", 0.1852, 0.6852, 0.1253]], "relaxed_in": "r²SCAN", "starting_structure": "a calculated one from the Materials Project", "slab": {"atoms": 56, "thickness_A": 12.2, "surface_cell": {"a": 8.69, "b": 8.69, "gamma": 91.0}}}, "values": {"surface_energy_J_per_m2": 1.08, "work_function_eV": 3.39, "tensile_surface_stress_averaged_over_directions_N_per_m": 0.5, "outer_atoms_move_out_from_slab_middle_A": {"Sr": -0.25}}, "ground_state": {"method": "r²SCAN", "program": "dft", "energy_above_hull_meV_per_atom": 0, "magnetic_order": "none"}, "notes_on_the_results": {"notes": ["Another cut of this face gives 1.11 J/m², as the mean of its two sides."]}, "run_times": {"this_property": ["The learned potential PET-OMat, first guess at the structure, which DFT may not use (28 atoms): 12 s on 4 vCPUs (AMD EPYC).", "The learned potential PET-OMat, screening and relaxations of candidate slabs, 3 runs (at most 112 atoms): from 2.7 min (1 face) to 4.8 min (12 faces) on 16 vCPUs (AMD EPYC), summing to 11 min.", "r²SCAN relaxation in a fixed cell, 2 runs (56 atoms, 25 k-points, cell with vacuum, 4 steps): 5 s each on one H100 GPU.", "r²SCAN relaxation in a fixed cell, 4 runs (cell with vacuum): from 63 s (56 atoms, 25 k-points, 5 steps) to 12 min (112 atoms, 15 k-points, 5 steps) on 16 vCPUs, summing to 19 min.", "r²SCAN single point, 5 runs: from 3.9 min (56 atoms, 49 k-points, cell with vacuum) to 10 min (28 atoms, 490 k-points) on 4 vCPUs, summing to 33 min.", "r²SCAN single point, 5 runs: from 2.6 min (56 atoms, 49 k-points, cell with vacuum) to 23 min (112 atoms, 28 k-points, cell with vacuum) on 16 vCPUs, summing to 37 min.", "Together these used 20 vCPU-hours and 10 s of an H100.", "These runs were for 6 cuts of its faces together."]}}